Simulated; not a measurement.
{"molecule": "SiCl2(OH)2", "what": "The cross section and rate for the ionisation of dichlorodihydroxysilane by electrons, with its polarisability, in the gas", "formula": "H2Cl2O2Si", "ligands": {"OH": "hydroxo"}, "about": "Each species is calculated as one molecule in vacuum, in its lowest form found. Molecules are chosen to fill series, and some have never been made.", "series": ["The ions of MCl2(OH)2, in the gas", "The ions of Si(OH)2X2, in the gas", "The ions of SiCl2X2, in the gas", "The ions of SiClₙ(OH)2, in the gas", "The ions of SiCl₄₋ₙ(OH)ₙ, in the gas", "The ions of SiCl2(OH)ₙ, in the gas"], "method": {"structure": "The lowest form found of the neutral, a singlet, from starts that the learned potential OrbMol-v2 proposed. It was relaxed in ωB97X-D3(BJ), in PySCF.", "cross_section": "The binary-encounter-Bethe (BEB) model of Kim and Rudd (Phys. Rev. A 50, 3954), a formula with no fitted constant, on the binding and kinetic energies of Hartree–Fock orbitals from PySCF 2.15.1. Those are in def2-TZVP. The level with the largest share (92%) of the orbital that ωB97X-D3(BJ)'s ion lacks is moved to ωB97M-V's vertical ionisation energy, as is any that lies above that, and the others keep Hartree–Fock's energies, which are often too deep. The rates depend strongly on those levels, so they're rougher than the peak. It's the total over all the ions that a collision gives, but leaves out excitation followed by autoionisation. Orbitals of like energies are listed together. Atoms beyond Ne have that basis uncontracted, and SBKJC core potentials, after Huo and Kim (Chem. Phys. Lett. 319, 576). Ionisation from those cores is left out.", "on_G₀W₀'s_levels": "The same sum, on ωB97X-D3(BJ)'s orbitals in that basis, with their binding energies from PySCF's G₀W₀ (density-fitted, by analytic continuation), and with no level moved. Each estimates a band of the photoelectron spectrum, without spin–orbit coupling, though beyond about 20 eV a real band often breaks up into satellites. Levels that DFT puts deeper than 40 eV only keep DFT's energies, and are marked so. A level's make-up is Löwdin's, in the free atoms' orbitals.", "dipole_and_polarisability": "ωB97M-V without its VV10 term, in PySCF, with all electrons in x2c-TZVPPall and diffuse functions. The polarisability is the electronic part alone, from the dipole in small static fields."}, "checks_against_measurements": ["On 13 measured peak cross sections of main-group molecules (etchants, CO2 and halides of Si, Ga, Ge and Sn), BEB on Hartree–Fock's levels is off by a mean of 1.54 Å² (20.6%), and it misses the limits that were set beforehand (20% in values, 50% in their differences, and 85% of those with the right sign). Its mean signed error is -9.8%, and its largest is 3.71 Å². Its differences between related molecules are 38% off, and 10 of the 11 that are clearly not zero have the right sign. On those 13, BEB on G₀W₀'s levels is off by 22.7%, and misses the limits too. On 7 more (alcohols, oxides of nitrogen and C2H2), which are too few to judge, the two are off by 12.5% and 20.6%, or 16.1% and 19.5% with a rough value for SiMe4.", "The rates, and the cross sections away from the peak, aren't checked.", "On 240 measured photoelectron bands up to 20 eV, of 50 small closed-shell molecules with no metal (matched in order), G₀W₀ is off by a mean of 0.24 eV (1.6%) and at most 1.0 eV, which passes the limit of 3% that was set beforehand. On 58 measured first bands of closed shells, many with heavy atoms, G₀W₀ is off by a mean of 0.15 eV (1.3%) and at most 0.5 eV, which passes the limit of 3% that was set beforehand. Radicals' aren't checked.", "On 16 measured polarisabilities (of hydrides, halides, three metallocenes and OsO4), ωB97M-V is off by a mean of 0.31 Å³ (3.6%), which passes the limit of 6% that was set beforehand, as do its trends. It had no case like this one, so this counts as unchecked."], "vertical_ionisation_energy_eV": {"ωB97M-V": 11.69, "PBE0-D3(BJ)": 11.32, "r²SCAN-D4": 11.0, "B2GP-PLYP-D3(BJ)": 11.66, "CCSD(T)": 11.85}, "Hartree–Fock_orbitals_[binding_eV,kinetic_eV,electrons]": [[12.6, 26.1, 2, "moved to the ionisation energy"], [12.9, 28.4, 2], [13.3, 29.0, 2], [13.7, 25.1, 2], [14.1, 40.5, 2], [15.1, 51.6, 2], [15.4, 47.5, 2], [16.1, 48.0, 2], [16.7, 43.8, 2], [18.1, 34.5, 2], [19.4, 53.5, 2], [21.8, 42.7, 2], [29.9, 14.9, 2], [30.6, 14.6, 2], [37.5, 70.6, 4], [560.2, 794.4, 4]], "BEB_cross_section_Å²": {"12 eV": 0.0307, "15 eV": 0.76, "20 eV": 3.11, "30 eV": 6.87, "50 eV": 10.3, "70 eV": 11.2, "100 eV": 11.2, "200 eV": 9.11, "500 eV": 5.44, "1000 eV": 3.32}, "its_peak": {"eV": 82, "Å²": 11.3}, "BEB_rate_coefficient_for_Maxwellian_electrons_m³_per_s": {"kT = 2 eV": {"value": 1.1e-16, "with_the_methods'_highest_and_lowest_ionisation_energies": [1e-16, 1.3e-16]}, "kT = 3 eV": {"value": 1.2e-15, "with_the_methods'_highest_and_lowest_ionisation_energies": [1.2e-15, 1.4e-15]}, "kT = 5 eV": {"value": 1.1e-14, "with_the_methods'_highest_and_lowest_ionisation_energies": [1e-14, 1.1e-14]}, "kT = 10 eV": {"value": 6.6e-14, "with_the_methods'_highest_and_lowest_ionisation_energies": [6.6e-14, 6.9e-14]}}, "on_G₀W₀'s_levels": {"G₀W₀_levels_[binding_eV,kinetic_eV,electrons,make-up]": [[11.9, 28.9, 2, "91% Cl 3p"], [12.2, 35.0, 2, "76% Cl 3p, 24% O 2p"], [12.5, 35.0, 2, "72% Cl 3p, 26% O 2p"], [12.9, 28.7, 2, "84% Cl 3p"], [13.0, 44.2, 2, "50% O 2p, 48% Cl 3p"], [13.6, 49.7, 2, "74% O 2p, 24% Cl 3p"], [14.1, 46.0, 2, "59% O 2p, 35% Cl 3p"], [14.7, 46.5, 2, "59% O 2p, 24% Cl 3p"], [15.4, 34.5, 2, "41% Cl 3p, 37% O 2p"], [16.8, 30.9, 2, "44% Cl 3p, 25% O 2p"], [18.1, 55.1, 2, "75% O 2p"], [20.3, 42.2, 2, "65% O 2p"], [25.5, 15.0, 2, "86% Cl 3s"], [26.1, 15.2, 2, "78% Cl 3s"], [32.5, 70.6, 4, "72% O 2s"], [523.6, 793.8, 4, "100% O 1s", "DFT's"]], "BEB_cross_section_Å²": {"12 eV": 0.00583, "15 eV": 1.09, "20 eV": 3.85, "30 eV": 8.01, "50 eV": 11.7, "70 eV": 12.6, "100 eV": 12.5, "200 eV": 10.1, "500 eV": 5.98, "1000 eV": 3.63}, "its_peak": {"eV": 79, "Å²": 12.7}, "BEB_rate_coefficient_for_Maxwellian_electrons_m³_per_s": {"kT = 2 eV": 1.4e-16, "kT = 3 eV": 1.6e-15, "kT = 5 eV": 1.3e-14, "kT = 10 eV": 7.8e-14}, "agreement": "Its first level, at 11.93 eV, is 2% above ωB97M-V's vertical ionisation energy without its spin–orbit shift. Its peak is 12% above that on Hartree–Fock's levels, and its rate at kT = 3 eV is 28% above theirs."}, "in_ωB97M-V": {"dipole_moment_D": 0.45, "mean_polarisability_Å³": 8.68}, "atoms_in_ωB97X-D3(BJ)_Å": "Si 0.000 0.000 0.000; Cl 1.983 -0.455 -0.139; Cl -0.223 1.862 -0.800; O -0.475 -0.059 1.545; H 0.136 0.239 2.220; O -0.925 -1.061 -0.797; H -1.032 -0.949 -1.744", "run_times": ["ωB97X-D3(BJ) relaxations of a neutral species, with its vibrations, and its single points in four functionals and with spin–orbit coupling, and its ions at that structure, its Hartree–Fock orbitals and its dipole in small fields, in PySCF (7 atoms): 313 s on 4 vCPUs (AMD EPYC).", "ωB97X-D3(BJ) single points of a neutral and its cation, with the neutral's Hartree–Fock orbitals and G0W0 levels, in PySCF (7 atoms): 48 s on 4 vCPUs (Intel Xeon)."]}